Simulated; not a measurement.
{"formula": "NbNi4Rh", "space_group": "F-43m", "property": "surface energy and work function", "of": {"face": "(1 1 0)", "termination": "half a plane of Ni, with NbNi2Rh at 1.16 Å beneath it as cut"}, "method": {"name": "r²SCAN on a slab", "program": "dft", "known_error": "In our r²SCAN tests on four faces of Fe and Ni, work functions were 0.25 to 1.0 eV too low, and Fe's mean surface energy matched measurement; other magnets' are untested."}, "notes": ["The slab was started in the crystal's magnetic order, and no other was tried at the face.", "The surface stress is rough: in our test on one face of a metal, it went from 0.8 to 1.9 N/m with the mesh and the thickness.", "The moments are sizes, for each element's outermost atoms, however deep those lie. Each is within a sphere whose radius is about 0.4 of its atom's shortest bond, so a change in that bond at the face changes the value by that alone.", "The cut leaves half of one plane on each side, and a face that ends in a whole plane can have very different values.", "The cut breaks 25.9 Nb–Ni (2.74 Å), 19.4 Ni–Ni (2.35 Å), 19.4 Ni–Rh (2.74 Å) and 6.5 Nb–Rh (2.86 Å) bonds per nm², for the two new faces together.", "The slab is bare and stoichiometric. A learned potential (PET-OMat) chose its cut and starting positions, from which r²SCAN relaxed it. A reconstruction may have been missed, and no other thickness was tried."], "caution": "The crystal's structure or ground state is in some doubt; see the notes after the results.", "values": {"surface_energy_J_per_m2": 2.6, "work_function_eV": 4.38, "tensile_surface_stress_averaged_over_directions_N_per_m": 1.8, "outer_atoms_move_out_from_slab_middle_A": {"Ni": -0.12}, "moment_within_spheres_of_topmost_atoms_μB": {"Ni": 0.66, "Rh": 0.28}, "their_moment_within_spheres_in_the_crystal_μB": {"Ni": 0.43, "Rh": 0.46}}, "structure": {"cell": {"a": 6.609}, "sites": [["Nb", "4a", 0, 0, 0], ["Ni", "16e", 0.6241, 0.6241, 0.6241], ["Rh", "4c", 0.25, 0.25, 0.25]], "relaxed_in": "r²SCAN", "starting_structure": "a calculated one from the Open Quantum Materials Database", "slab": {"atoms": 30, "thickness_A": 11.7, "surface_cell": {"a": 4.67, "b": 6.61, "gamma": 90.0}}}, "ground_state": {"method": "r²SCAN", "program": "dft", "energy_above_hull_meV_per_atom": 0, "magnetic_order": "ferromagnetic"}, "notes_on_the_results": {"notes": ["Another cut of this face gives 2.6 J/m², as the mean of its two sides.", "The remaining notes are on the crystal's structure and ground state.", "DFT often gives a metal weak moments that the real one lacks, so this one's may not be real.", "The ground state leaves out spin–orbit coupling, which is strong on Rh, and can change or remove the moments, and with them the order and any gap."]}, "run_times": {"this_property": ["The learned potential PET-OMat, first guess at the structure, which DFT may not use (6 atoms): 9 s on 4 vCPUs (Intel Xeon).", "The learned potential PET-OMat, screening and relaxations of candidate slabs, 3 runs (at most 96 atoms): from 48 s (1 face) to 2.7 min (7 faces) on 16 vCPUs, summing to 4.3 min.", "r²SCAN relaxation in a fixed cell, 6 runs (spin-polarised, cell with vacuum): from 29 s (18 atoms, 64 k-points, 4 steps) to 3.9 min (30 atoms, 48 k-points, 5 steps) on 16 vCPUs (Intel Xeon), summing to 13 min.", "r²SCAN single point, 7 runs (spin-polarised): from 55 s (18 atoms, 144 k-points, cell with vacuum) to 3.9 min (30 atoms, 108 k-points, cell with vacuum) on 16 vCPUs (Intel Xeon), summing to 18 min.", "r²SCAN single point, 3 runs (6 atoms, spin-polarised): from 4.0 min (2,448 k-points) to 8.7 min (3,024 k-points) on 4 vCPUs (Intel Xeon), summing to 17 min.", "Together these used 10 vCPU-hours.", "These runs were for 6 cuts of its faces together."]}}